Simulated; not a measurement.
{"formula": "Cu3NbSe4", "space_group": "P-43m", "property": "vacancy", "of": {"defect": "Nb vacancy", "charge": 0}, "method": {"name": "r²SCAN supercell, relaxed in a fixed cell", "program": "dft", "known_error": "In 25 pure metals the vacancy's energy was 0.3 eV from the measured one on average and up to 1.1 eV off, and five vacancies other than O's in compounds with a gap were 0.2 to 1.1 eV too low; no alloy or metallic compound was checked, and of magnetic compounds only two oxides, whose O vacancies were 0.3 and 0.9 eV too high."}, "notes": ["It is in a supercell of 64 atoms that repeats every 11.3 Å.", "In the compound the chemical potential of Nb is at most its element's, and wherever it is lower, the vacancy costs less by as much.", "Only the neutral defect was calculated, though in a crystal with a gap a charged one may cost less.", "The remaining notes are on the crystal's structure and ground state.", "r²SCAN puts Cu's and Ag's filled d levels too high, so such a compound's gap is typically 0.6 to 1.1 eV too narrow, and can close."], "structure": {"cell": {"a": 5.663}, "sites": [["Cu", "3c", 0, 0.5, 0.5], ["Nb", "1b", 0.5, 0.5, 0.5], ["Se", "4e", 0.2505, 0.2505, 0.2505]], "relaxed_in": "r²SCAN", "starting_structure": "a calculated one from the Materials Project"}, "values": {"formation_energy_with_its_atom_put_in_its_element_eV": 5.53, "the_same_with_no_atom_moved_eV": 6.18, "element_as": "bcc Nb (space group Im-3m)", "change_of_net_moment_muB": 1.0}, "ground_state": {"method": "r²SCAN", "program": "dft", "energy_above_hull_meV_per_atom": 0, "magnetic_order": "none"}, "notes_on_the_results": {"notes": ["Relaxing moves the nearest atoms: 4 Se by 0.15 Å inwards; 6 Cu by 0.13 Å inwards.", "The crystal's gap in r²SCAN is 1.54 eV, and the vacancy leaves 1.0 electrons in it, about 0.3 eV above the valence band, and 5.0 empty states in it, about 0.4 eV above the valence band.", "A learned potential (PET-OMat) gave DFT its first guess, and found no other low minimum by pushing the atoms around this vacancy. Three further starting structures for DFT had a new bond or two between the vacancy's anions, or one anion moved into the empty site. Those gave no clearly lower form. Also relaxed: the same site from a starting structure with bonded anions, 0.29 eV higher (its largest move is Se's 0.87 Å and its shortest new contact is Se–Se at 2.54 Å); the same site from a starting structure with an anion in the empty site, 0.60 eV higher (its largest move is Se's 2.81 Å and its shortest new contact is Cu–Se at 2.42 Å). A hybrid might put the form with bonded anions lowest, since a functional without exact exchange favours holes that are spread out. HSE with 34.5% exact exchange and spin–orbit coupling puts the Te–Te pair of CdTe's Cd vacancy 0.52 eV under the tetrahedral form (Kavanagh et al., arXiv:2103.00984)."]}, "run_times": {"this_property": ["The learned potential PET-OMat, relaxations of a supercell with a vacancy (63 atoms, 1 defect position): 31 s on 16 vCPUs (AMD EPYC).", "r²SCAN relaxation in a fixed cell, 8 runs (4 k-points): from 13 s (64 atoms, 4 steps) to 53 s (63 atoms, spin-polarised, 4 steps) on 16 vCPUs (AMD EPYC), summing to 4.1 min.", "r²SCAN single point, 5 runs: from 5 s (8 atoms, 32 k-points) to 69 s (63 atoms, 4 k-points, spin-polarised) on 4 vCPUs (AMD EPYC), summing to 3.5 min.", "r²SCAN single point, 7 runs (63 atoms, spin-polarised): from 23 s (4 k-points) to 57 s (3×3×3 k-mesh) on 16 vCPUs (AMD EPYC), summing to 4.3 min.", "Together these used 2.6 vCPU-hours.", "Its runs, timed or not, include those on the perfect crystal, but not any shared ones behind its element's energy."]}}